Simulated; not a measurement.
{"formula": "Sc3Ni8Cu", "space_group": "R3m", "property": "orbital make-up of the electronic states", "method": {"name": "r²SCAN, with Löwdin's projections of the states", "program": "our DFT code", "known_error": "In our tests on 61 crystals, our DFT code and VASP agreed within 0.05 eV on a centre and 1 point on a share nine times in ten, but another choice of orbitals often changes a share by 10 to 60% of itself, and typically moves a centre by 0.1 eV, or by 0.3 for an early metal's d and 0.7 for a metal's p."}, "notes": ["Our DFT code projects the states on free atoms' orbitals, made orthogonal by Löwdin's method, and our own script averages over energy, so counts and shares are approximate.", "A shell's centre is the mean energy of the middle 80% of its filled states, over all its element's atoms, and its marks are the means around their 10% and 90% points. Its count includes its share of the bonds, so a formally empty shell has one too.", "Energies are from the Fermi level, and states are counted down to −12 eV, or −17 for Sc 3d. A shell may have gaps between its marks, so its centre is a mean and needn't be a level. Weight in a distant band can pull a mark far out, and the centre too.", "Densities of states are of both spins, and are converged to about 5%, except beside narrow peaks and in dips. Those at the Fermi level are averaged over about 0.1 eV, so beside a steep edge they take in its tail.", "The rest of the states lies in shells that aren't named, such as most elements' outer s, or in no orbital, as between the atoms. Most metals' empty p shells aren't projected on, so their neighbours' counts and shares take in part of that weight.", "The d shell of Sc is wide enough to take in part of the neighbours' states, so its weight in the filled states and at the Fermi level can be too high."], "values": {"filled_shells": {"Sc 3d": {"electrons_per_atom": 2.0, "centre_eV": -2.4, "lower_mark_eV": -4.5, "upper_mark_eV": -0.5}, "Ni 3d": {"electrons_per_atom": 8.9, "centre_eV": -2.01, "lower_mark_eV": -3.6, "upper_mark_eV": -0.6}, "Cu 3d": {"electrons_per_atom": 9.7, "centre_eV": -2.72, "lower_mark_eV": -3.8, "upper_mark_eV": -1.4}}, "states_at_the_fermi_level_per_eV_per_atom": 0.72, "mean_states_per_eV_per_atom_in_ranges_from_the_fermi_level": {"−1.5 to 0 eV": 1.72, "−0.3 to 0 eV": 1.03, "0 to 0.3 eV": 0.55, "0 to 1.5 eV": 0.64}, "shares_at_the_fermi_level_percent": {"Ni 3d": 73, "Sc 3d": 12, "Cu 3d": 1, "the rest": 15}, "states_at_the_fermi_level_per_eV_per_atom_of_its_element": {"Sc 3d": 0.33, "Ni 3d": 0.79, "Cu 3d": 0.071}}, "structure": {"cell": {"a": 4.77, "c": 23.455}, "sites": [["Sc", "3a", 0, 0, 0], ["Sc", "3a", 0, 0, 0.1302], ["Sc", "3a", 0, 0, 0.5164], ["Ni", "3a", 0, 0, 0.3189], ["Ni", "3a", 0, 0, 0.8189], ["Ni", "9b", 0.1675, 0.8325, 0.402], ["Ni", "9b", 0.1681, 0.8319, 0.9027], ["Cu", "3a", 0, 0, 0.6355]], "relaxed_in": "r²SCAN", "starting_structure": "a calculated one from the Alexandria database"}, "ground_state": {"method": "r²SCAN", "program": "our DFT code", "energy_above_hull_meV_per_atom": 0, "magnetic_order": "none"}, "notes_on_the_results": {"notes": ["Within 1.5 eV of the Fermi level the density of states, per eV and atom and averaged over about 0.1 eV, is highest (3.06) at −1.00 eV. It stays above half of that from −1.53 to −0.68 eV, which reaches beyond those 1.5 eV. Within 1.5 eV of the Fermi level it is lowest (0.44) at +1.00 eV."]}, "run_times": {"this_property": ["Our DFT code, r²SCAN single point with density of states (12 atoms, 9×9×9 k-mesh, 16×16×16 k-mesh for the density of states): 82 s on 16 vCPUs (AMD EPYC)."]}}